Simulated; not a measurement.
{"material": "amorphous SiO₂/largely crystalline HfO₂ with an oxide layer of 50% In and 50% Zr", "family": "dipole layers between amorphous silica and largely crystalline hafnia", "design": {"dopant": "Zr", "codopant": "In", "share": 50}, "added_cations_1e14_per_cm2": {"In": 3.63, "Zr": 3.63}, "method": "Learned potentials made this structure. NEP89 quenched the two films, and PET-MAD relaxed them, and then, with every mass set to 25 u, melted the middle of the stack at 5000 K, held it at 3200 K for 4.5 ps, cooled it to 1400 K in 9 ps and then to 100 K, and relaxed it. r²SCAN at 500 eV (PAW, Γ point, dipole correction) then relaxed it for up to 12 steps, towards 0.12 eV/Å. Atoms tagged 0 stayed where the potentials put them, and those tagged 2 moved as one body. The undoped stacks' and crystalline oxides' values were calculated beforehand in the DFT code, with the same PAW files. A threshold shift is the vacuum step of a blank, which is the same stack with a layer of HfO₂, less this stack's.", "check_against_measurements": "This method missed its check: for six elements, differences between mean shifts were 0.32 V off, where 0.25 was allowed and predicting no change gives 0.44. That supports a large change's direction, and not its size. The other quantities are unchecked. No measured shift was compared for In. No measured shift was compared for Zr.", "limits": "There is no silicon channel, gate metal or fixed charge, and the layer was put at the interface by hand. The potentials have no explicit long-range electrostatics. PET-MAD's energies favour large dipoles more than r²SCAN's do, so it probably exaggerates differences between layers. The slab's free faces can set its gap. The melt's height is fixed by an assumed volume for each oxide, which the added thickness mostly repeats.", "note": "This is one small glass. Its step scatters from glass to glass by 0.6 to 1.2 V, depending on the layer, so only the mean of many is a prediction. A state's shares are as the DFT code divides it among the atoms, and another division would give other shares.", "zero_of_the_shifts": "The blank only adds HfO₂ to HfO₂, which should shift nothing, yet its vacuum step lies 0.26 ± 0.05 V from that of the stack with no layer, for an unknown cause. So the zero of these shifts is unsure by about that much, and those from the blank were mostly more negative than the measured ones. This layer's mean shift is negative from the blank and positive from the stack with no layer, so the calculation doesn't show which way it moves a threshold.", "threshold_shift_of_all_cells_V": {"mean": -0.121, "standard_error": 0.066, "cells": 128, "mean_from_the_stack_with_no_layer": 0.144}, "r2SCAN": {"vacuum_step_hafnia_less_silica_eV": -0.853, "slab_gap_eV": 3.316, "highest_filled_state_shares": {"Si": 0.0, "O": 0.96, "Hf": 0.03, "Zr": 0.01, "In": 0.01}, "lowest_empty_state_shares": {"Si": 0.01, "O": 0.52, "Hf": 0.05, "Zr": 0.06, "In": 0.36}, "threshold_shift_V": -0.552, "largest_force_left_eV_per_angstrom": 0.354, "dopants": {"In": {"effective_coordination_number": 4.22, "oxygen_bond_angstrom": 2.102, "share_of_its_oxygens_on_Si": 0.14, "share_of_its_oxygens_on_Hf": 0.64}, "Zr": {"effective_coordination_number": 4.73, "oxygen_bond_angstrom": 2.06, "share_of_its_oxygens_on_Si": 0.0, "share_of_its_oxygens_on_Hf": 0.84}}, "Si_O_Si_bridges": 47, "oxygens_on_one_Si": 2, "O_O_bonds": 0}, "structure_from_the_learned_potentials": {"cell_angstrom": [10.5, 10.5, 29.0], "elements": "Si O Si O O Si Si O Si O O O O Si O Si O O O O Si O Si O O Si Si Si O O O O Si O O Si O O O Si O O O Si O Si O O O O O O O Si Si O O O O O O O Si Si Si O Si O O Si O O O Hf O O O Hf Hf O Hf O O O O O O O O O O Hf O O O Hf O O O Hf O O O O O Hf O O O Hf O Hf O Hf Hf O Hf O O O O O Hf Hf O Hf Hf O O O Hf O Hf Hf O O Hf O O O Hf O Hf Hf Zr O O Zr O O In O Zr O O In O O O O Zr O In O In O", "tags": "0000110001101111111110100001111010101101010011010100110011100000000011001221112122121221222111111121221122212212212212111222111122122112212221111111111111111111111111", "positions_angstrom": [[4.75, 7.036, 8.594], [2.42, 5.132, 5.848], [0.911, 1.338, 6.113], [9.968, 1.146, 5.344], [8.559, 0.827, 11.97], [7.329, 5.651, 9.243], [4.015, 5.354, 6.226], [6.361, 6.863, 8.804], [9.177, 10.267, 5.777], [2.166, 8.8, 9.226], [5.847, 0.378, 11.734], [8.077, 5.046, 7.946], [2.125, 3.612, 12.573], [4.385, 0.576, 11.005], [6.458, 4.548, 10.083], [0.191, 8.031, 11.477], [3.078, 4.317, 10.226], [1.567, 6.123, 17.725], [4.58, 0.73, 9.395], [4.126, 7.384, 10.083], [1.677, 4.613, 9.432], [4.184, 5.686, 7.834], [2.947, 8.408, 10.587], [8.884, 2.545, 8.059], [4.571, 6.675, 5.438], [6.017, 2.934, 6.201], [1.333, 4.062, 6.442], [7.115, 1.299, 11.304], [1.815, 7.731, 11.58], [9.731, 7.003, 12.298], [3.519, 9.749, 11.262], [9.097, 10.41, 7.417], [0.634, 3.165, 11.973], [2.568, 8.235, 5.457], [3.749, 1.968, 11.488], [8.727, 3.839, 7.085], [10.462, 9.564, 11.973], [7.098, 1.273, 9.68], [7.56, 3.459, 5.996], [8.168, 6.644, 11.857], [10.188, 4.301, 6.448], [6.948, 2.764, 11.944], [1.618, 2.688, 5.607], [0.97, 7.788, 8.81], [1.395, 6.196, 9.064], [10.06, 0.47, 11.314], [4.386, 8.223, 7.534], [0.704, 1.547, 11.624], [6.209, 0.022, 7.452], [9.778, 0.522, 9.753], [0.701, 8.116, 7.275], [10.209, 9.089, 5.256], [0.554, 3.98, 10.498], [3.468, 3.564, 11.621], [6.171, 10.5, 5.822], [0.667, 1.459, 7.712], [8.37, 6.286, 10.282], [4.831, 4.267, 12.178], [5.375, 6.268, 14.446], [5.818, 1.536, 5.361], [7.659, 10.104, 5.247], [1.819, 3.884, 7.963], [4.148, 8.184, 5.911], [5.887, 1.155, 8.562], [1.2, 8.951, 5.971], [4.926, 4.071, 5.808], [9.696, 1.158, 8.303], [5.078, 9.391, 5.321], [9.978, 3.223, 13.073], [6.398, 4.265, 11.693], [1.77, 10.483, 5.982], [5.759, 2.565, 7.771], [6.937, 4.522, 20.119], [4.389, 2.59, 23.329], [0.389, 9.594, 21.741], [4.184, 9.619, 17.97], [10.352, 8.162, 15.959], [5.64, 9.553, 19.532], [7.055, 7.84, 22.226], [8.429, 10.045, 14.714], [4.392, 6.089, 23.328], [3.246, 0.841, 23.751], [1.688, 0.919, 20.055], [5.688, 7.839, 23.698], [9.633, 0.67, 19.873], [0.391, 6.092, 21.74], [5.64, 9.593, 21.742], [2.581, 8.505, 16.246], [0.436, 4.34, 23.695], [8.165, 2.59, 21.937], [8.168, 6.09, 21.935], [6.168, 6.406, 16.195], [6.909, 7.789, 20.201], [1.6, 2.502, 17.928], [4.298, 4.329, 19.695], [5.312, 6.1, 19.636], [1.572, 4.126, 19.914], [9.563, 10.259, 17.318], [8.496, 4.34, 23.748], [2.824, 7.838, 18.249], [5.637, 2.591, 21.742], [3.247, 7.841, 23.75], [4.211, 9.248, 13.859], [6.742, 6.378, 18.261], [0.386, 2.589, 21.738], [9.641, 2.589, 23.325], [3.245, 4.341, 23.753], [4.366, 7.886, 19.714], [5.687, 4.339, 23.698], [9.644, 9.589, 23.329], [6.924, 0.873, 20.114], [9.64, 6.089, 23.326], [0.439, 0.841, 23.698], [0.384, 2.481, 19.599], [1.804, 4.34, 22.225], [2.917, 9.591, 21.938], [0.893, 9.884, 16.212], [5.64, 6.09, 21.741], [8.153, 6.834, 15.983], [3.281, 3.765, 16.143], [6.472, 4.424, 16.322], [8.498, 0.842, 23.753], [4.391, 9.591, 23.327], [7.054, 0.84, 22.227], [1.484, 9.718, 18.156], [0.159, 9.387, 19.663], [4.273, 9.732, 15.725], [0.414, 1.11, 15.091], [2.914, 2.591, 21.94], [2.918, 6.089, 21.938], [5.534, 2.575, 19.649], [5.687, 0.842, 23.7], [1.804, 0.84, 22.223], [2.959, 0.82, 18.416], [7.072, 9.746, 18.042], [8.166, 9.591, 21.944], [1.806, 7.84, 22.224], [4.16, 2.518, 18.061], [8.497, 7.838, 23.752], [0.438, 7.842, 23.696], [7.053, 4.34, 22.224], [4.46, 0.793, 19.826], [8.213, 0.923, 18.464], [2.824, 4.382, 18.221], [5.34, 2.73, 16.326], [7.244, 7.915, 12.185], [1.7, 8.037, 20.005], [8.182, 8.964, 16.233], [9.343, 2.656, 18.312], [4.102, 6.133, 17.848], [9.051, 1.542, 14.162], [10.295, 8.052, 9.886], [10.356, 6.218, 16.632], [6.036, 8.527, 15.886], [9.476, 7.894, 19.157], [5.675, 7.982, 13.43], [6.666, 2.323, 17.985], [9.231, 5.341, 18.061], [0.021, 4.368, 15.871], [5.231, 0.999, 15.539], [8.326, 6.328, 19.546], [7.789, 2.304, 15.543], [8.493, 3.777, 16.746], [2.662, 0.624, 16.303], [1.536, 2.727, 15.715], [7.389, 5.311, 12.453]]}, "structure_after_r2SCAN": {"cell_angstrom": [10.5, 10.5, 29.0], "elements": "Si O Si O O Si Si O Si O O O O Si O Si O O O O Si O Si O O Si Si Si O O O O Si O O Si O O O Si O O O Si O Si O O O O O O O Si Si O O O O O O O Si Si Si O Si O O Si O O O Hf O O O Hf Hf O Hf O O O O O O O O O O Hf O O O Hf O O O Hf O O O O O Hf O O O Hf O Hf O Hf Hf O Hf O O O O O Hf Hf O Hf Hf O O O Hf O Hf Hf O O Hf O O O Hf O Hf Hf Zr O O Zr O O In O Zr O O In O O O O Zr O In O In O", "tags": "0000110001101111111110100001111010101101010011010100110011100000000011001221112122121221222111111121221122212212212212111222111122122112212221111111111111111111111111", "positions_angstrom": [[4.75, 7.036, 8.594], [2.42, 5.132, 5.848], [0.911, 1.338, 6.113], [9.968, 1.146, 5.344], [8.498, 0.824, 11.907], [7.349, 5.672, 9.236], [4.015, 5.354, 6.226], [6.361, 6.863, 8.804], [9.177, 10.267, 5.777], [2.165, 8.819, 9.244], [5.893, 0.405, 11.65], [8.077, 5.046, 7.946], [2.19, 3.762, 12.512], [4.388, 0.604, 10.998], [6.483, 4.572, 10.07], [0.184, 8.148, 11.468], [3.143, 4.335, 10.159], [2.444, 7.531, 17.778], [4.569, 0.721, 9.386], [4.106, 7.372, 10.069], [1.739, 4.656, 9.39], [4.184, 5.686, 7.834], [2.956, 8.412, 10.593], [8.884, 2.545, 8.059], [4.571, 6.675, 5.438], [6.017, 2.934, 6.201], [1.333, 4.062, 6.442], [7.148, 1.4, 11.281], [1.802, 7.782, 11.59], [9.679, 7.164, 12.282], [3.614, 9.713, 11.319], [9.097, 10.41, 7.417], [0.671, 3.415, 11.945], [2.568, 8.235, 5.457], [3.776, 2.014, 11.464], [8.727, 3.839, 7.085], [10.55, 9.696, 11.936], [7.088, 1.363, 9.657], [7.56, 3.459, 5.996], [8.122, 6.824, 11.793], [10.188, 4.301, 6.448], [6.961, 2.857, 11.947], [1.618, 2.688, 5.607], [0.97, 7.788, 8.81], [1.438, 6.226, 9.035], [10.016, 0.607, 11.385], [4.386, 8.223, 7.534], [0.533, 1.772, 11.842], [6.209, 0.022, 7.452], [9.886, 0.648, 9.791], [0.701, 8.116, 7.275], [10.209, 9.089, 5.256], [0.6, 4.074, 10.43], [3.519, 3.623, 11.574], [6.171, 10.5, 5.822], [0.667, 1.459, 7.712], [8.396, 6.321, 10.259], [4.85, 4.354, 12.156], [5.934, 7.594, 14.614], [5.818, 1.536, 5.361], [7.659, 10.104, 5.247], [1.819, 3.884, 7.963], [4.148, 8.184, 5.911], [5.887, 1.155, 8.562], [1.2, 8.951, 5.971], [4.926, 4.071, 5.808], [9.696, 1.158, 8.303], [5.078, 9.391, 5.321], [10.035, 3.865, 12.971], [6.42, 4.367, 11.683], [1.77, 10.483, 5.982], [5.759, 2.565, 7.771], [7.865, 6.088, 20.238], [5.28, 4.075, 23.423], [1.28, 11.079, 21.835], [4.997, 11.061, 18.092], [11.159, 9.47, 15.997], [6.513, 11.002, 19.627], [7.946, 9.325, 22.32], [8.976, 11.197, 14.763], [5.283, 7.574, 23.422], [4.137, 2.326, 23.845], [2.512, 2.365, 20.184], [6.579, 9.324, 23.793], [10.495, 2.11, 19.756], [1.282, 7.577, 21.835], [6.531, 11.078, 21.837], [3.429, 9.911, 16.376], [1.327, 5.825, 23.79], [9.056, 4.075, 22.032], [9.059, 7.576, 22.03], [6.848, 7.764, 16.304], [7.78, 9.241, 20.266], [2.288, 3.905, 18.028], [5.169, 5.771, 19.804], [6.2, 7.516, 19.729], [2.43, 5.572, 20.007], [10.36, 11.57, 17.296], [9.387, 5.826, 23.843], [3.691, 9.266, 18.376], [6.528, 4.077, 21.836], [4.138, 9.326, 23.844], [4.912, 10.551, 14.035], [7.614, 7.743, 18.313], [1.277, 4.074, 21.832], [10.532, 4.074, 23.42], [4.136, 5.826, 23.848], [5.254, 9.307, 19.781], [6.578, 5.824, 23.792], [10.535, 11.074, 23.423], [7.766, 2.345, 20.165], [10.531, 7.574, 23.42], [1.33, 2.326, 23.792], [1.145, 3.933, 19.722], [2.695, 5.826, 22.319], [3.808, 11.076, 22.033], [1.71, 11.191, 16.309], [6.531, 7.575, 21.835], [8.844, 8.178, 16.009], [4.031, 5.132, 16.25], [7.31, 5.709, 16.202], [9.389, 2.327, 23.847], [5.282, 11.076, 23.422], [7.945, 2.326, 22.322], [2.289, 11.122, 18.258], [0.995, 10.836, 19.789], [5.124, 11.132, 15.865], [1.247, 2.339, 15.148], [3.806, 4.076, 22.034], [3.809, 7.574, 22.033], [6.285, 3.928, 19.779], [6.578, 2.327, 23.794], [2.695, 2.325, 22.318], [3.73, 2.21, 18.547], [7.888, 11.215, 18.109], [9.057, 11.076, 22.039], [2.697, 9.326, 22.319], [4.831, 3.944, 18.248], [9.388, 9.323, 23.846], [1.329, 9.327, 23.791], [7.944, 5.826, 22.319], [5.256, 2.181, 19.954], [9.035, 2.436, 18.338], [3.639, 5.798, 18.372], [5.944, 4.185, 16.464], [7.261, 8.168, 11.929], [2.588, 9.49, 20.108], [8.917, 10.215, 16.397], [9.98, 4.315, 18.707], [4.995, 7.522, 17.914], [9.727, 2.566, 14.548], [10.302, 8.096, 9.874], [11.299, 7.551, 16.637], [6.737, 9.835, 16.158], [10.318, 9.367, 19.316], [6.044, 9.076, 13.259], [7.319, 3.804, 18.081], [10.137, 6.892, 18.098], [0.788, 5.666, 15.902], [6.057, 2.458, 15.657], [9.18, 7.766, 19.641], [9.08, 3.304, 16.335], [9.254, 5.274, 16.955], [3.47, 2.046, 16.424], [2.288, 4.001, 15.87], [7.322, 5.503, 12.425]]}, "run_times": ["melt and quench of 2 cells with the learned potential PET-MAD, 64 runs (166 atoms): 2,356 to 4,833 s each on 4 vCPUs (AMD EPYC, Intel Xeon).", "r²SCAN relaxation, 128 runs (166 atoms): 92 to 1,070 s each on 16 vCPUs (AMD EPYC, Intel Xeon).", "HSE06 single point, 4 runs (166 atoms): 469 to 972 s each on 16 vCPUs (AMD EPYC, Intel Xeon)."]}